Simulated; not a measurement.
{"formula": "Na2Cu(CO3)2·3H2O", "space_group": "P2_1/c", "property": "orbital make-up of the electronic states", "method": {"name": "r²SCAN+U+rVV10 (U = 3 eV on Cu), with Löwdin's projections of the states", "program": "our DFT code", "known_error": "In our tests on eleven compounds of Cr to Ni, VASP's U, which acts on other orbitals than our DFT code's, gave the d states 1 to 9 points more of the valence edge, in one made the lowest empty state another band's, and moved the d states' centre up by up to 0.4 eV and the anion's p down by up to 0.6 in the five where those were compared, while another choice of orbitals often changes a share by 10 to 60% of itself."}, "notes": ["Our DFT code projects the states on free atoms' orbitals, made orthogonal by Löwdin's method, and our own script averages over energy, so counts and shares are approximate.", "A shell's centre is the mean energy of the middle 80% of its filled states, over all its element's atoms, and its marks are the means around their 10% and 90% points. Its count includes its share of the bonds, so a formally empty shell has one too.", "What a shell has below the lowest energy that is counted, as in the 2s bands of N, O and F, is left out, so its count can be short.", "Energies are from the valence-band top, and states are counted down to −12 eV. A shell may have gaps between its marks, so its centre is a mean and needn't be a level. Weight in a distant band can pull a mark far out, and the centre too.", "The U lowers the filled states of the shell that it acts on and raises the empty ones, so these figures depend on its size.", "The shares of the highest filled and the lowest empty state are means over any states that are degenerate with them. Those within 0.3 eV can differ, since a flatter band nearby can outweigh that state.", "The rest of the states lies in shells that aren't named, such as most elements' outer s, or in no orbital, as between the atoms. Most metals' empty p shells aren't projected on, so their neighbours' counts and shares take in part of that weight.", "The remaining notes are on the crystal's structure and ground state.", "In our tests on ten oxides and oxychlorides of divalent Cu, the gap in r²SCAN with a U missed measured ones by 0.4 eV on average, and was from 1.0 too narrow to 0.4 too wide.", "r²SCAN+U+rVV10 can choose the wrong magnetic order, or give one to a crystal that really has none."], "caution": "The crystal's structure or ground state is in some doubt; see the notes after the results.", "values": {"filled_shells": {"Cu 3d": {"electrons_per_atom": 9.2, "centre_eV": -3.12, "lower_mark_eV": -5.4, "upper_mark_eV": -1.3}, "H 1s": {"electrons_per_atom": 0.4, "centre_eV": -7.36, "lower_mark_eV": -8.5, "upper_mark_eV": -4.6}, "C 2p": {"electrons_per_atom": 1.4, "centre_eV": -6.3, "lower_mark_eV": -7.5, "upper_mark_eV": -4.9}, "O 2p": {"electrons_per_atom": 4.9, "centre_eV": -3.8, "lower_mark_eV": -7.8, "upper_mark_eV": -1.3}}, "shares_within_0.3_eV_of_the_valence_band_top_percent": {"O 2p": 82, "Cu 3d": 16, "the rest": 2}, "shares_within_0.3_eV_of_the_conduction_band_bottom_percent": {"Cu 3d": 65, "O 2p": 31, "C 2p": 1, "the rest": 4}, "shares_of_the_highest_filled_state_percent": {"O 2p": 83, "Cu 3d": 15, "the rest": 1}, "shares_of_the_lowest_empty_state_percent": {"Cu 3d": 68, "O 2p": 28, "C 2p": 1, "the rest": 4}, "other_spins_edge_below_the_valence_band_top_eV": 0.3, "other_spins_edge_above_the_conduction_band_bottom_eV": 2.41, "top_and_bottom_have_opposite_spins": true}, "structure": {"cell": {"a": 9.613, "b": 6.037, "c": 16.167, "beta": 123.54}, "sites": [["Na", "4e", 0.0358, 0.2335, 0.201], ["Na", "4e", 0.2949, 0.0231, 0.9035], ["Cu", "4e", 0.2993, 0.5005, 0.1769], ["H", "4e", 0.0229, 0.2409, 0.0142], ["H", "4e", 0.1467, 0.0694, 0.0914], ["H", "4e", 0.2759, 0.5501, 0.8904], ["H", "4e", 0.2927, 0.6093, 0.9888], ["H", "4e", 0.4332, 0.0179, 0.121], ["H", "4e", 0.45, 0.2483, 0.5899], ["C", "4e", 0.0915, 0.7379, 0.1686], ["C", "4e", 0.442, 0.149, 0.3256], ["O", "4e", 0.0175, 0.1416, 0.8354], ["O", "4e", 0.1154, 0.2254, 0.0841], ["O", "4e", 0.1429, 0.7426, 0.6087], ["O", "4e", 0.1663, 0.5795, 0.2333], ["O", "4e", 0.2362, 0.6552, 0.9197], ["O", "4e", 0.3154, 0.1489, 0.3303], ["O", "4e", 0.4311, 0.5186, 0.118], ["O", "4e", 0.4457, 0.0942, 0.0728], ["O", "4e", 0.4578, 0.2221, 0.7674]], "relaxed_in": "r²SCAN+U+rVV10 (U = 3 eV on Cu)", "starting_structure": "a measured one from the Crystallography Open Database"}, "ground_state": {"method": "r²SCAN+U+rVV10", "program": "our DFT code", "energy_above_hull_meV_per_atom": 8, "magnetic_order": "ferromagnetic", "kind_of_order_is_decided_in_this_method": false}, "notes_on_the_results": {"notes": ["The remaining notes are on the crystal's structure and ground state.", "The magnetic order is undecided, since the lowest states are too close to rank with confidence.", "The electrons with a U may settle in several states, and this is the lowest that a search found in this cell."]}, "run_times": {"this_property": ["Our DFT code, r²SCAN+U+rVV10 single point with density of states (80 atoms, 36 k-points, 270-point k-mesh for the density of states, spin-polarised): 8.2 min on 16 vCPUs (Intel Xeon)."]}}